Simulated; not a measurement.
{"material": "β-Al₁.₂₅In₀.₅Ga₀.₂₅O₃/β-Al₀.₂₅Ga₁.₇₅O₃ on β-Al₀.₂₅Ga₁.₇₅O₃(010)", "family": "junctions of β-Ga₂O₃'s alloys", "design": {"substrate": "beta-Al0.25Ga1.75O3", "face": "010", "first": "beta-Al1.25In0.5Ga0.25O3", "second": "beta-Al0.25Ga1.75O3"}, "junction": "β-Al₁.₂₅In₀.₅Ga₀.₂₅O₃/β-Al₀.₂₅Ga₁.₇₅O₃ on β-Al₀.₂₅Ga₁.₇₅O₃(010)", "structure": "β-gallia", "substrate": "β-Al₀.₂₅Ga₁.₇₅O₃", "face": "(010)", "method": {"program": "dft", "version": "0.2.0 for most permittivities and relaxations of superlattices", "settings": "PAW at 520 eV. Each layer is relaxed in r²SCAN as a strained bulk crystal. Its band edges are those of a dielectric-dependent hybrid, which is PBE0 with its share of exact exchange set once to the inverse of the layer's electronic permittivity in r²SCAN. r²SCAN adds the shifts from a finer k-mesh and from spin–orbit coupling. The potentials at the atoms of an r²SCAN superlattice line up the two layers, whose middles are held while the interfaces relax, and the barriers are the mean of its two interfaces'."}, "check_against_measurements": {"summary": "The barrier for electrons was compared with 10 measured junctions of β-(Al,Ga)₂O₃ on β-Ga₂O₃ (Bhuiyan et al., 2020, 2021 and 2023; Wakabayashi et al., 2018), each a valence offset from photoemission plus measured gaps, with up to 52% Al, which was rounded to eighths. Its mean error was 0.07 eV in a value and 0.12 eV in a change between two junctions, but nine of the ten come from one laboratory and are uncertain by 0.15 to 0.2 eV, and four are on (100), which isn't offered here since its calculated value depends by up to 0.2 eV on where the alloy's cell is cut. The barrier for holes, on which the type of alignment rests, failed its check, and the face's effect, alloys with In or more Al, other substrates and the gaps are unchecked.", "properties": {"barrier for electrons": {"bar": "met", "least_change_taken_as_resolved": "0.2 eV"}}, "failed": {"barrier for holes": "an error in a change of 0.133 eV, against a bar of 0.06 and 0.125 for predicting no change"}}, "warnings": "An alloy is one small ordered cell, the interfaces are undoped, and the atoms don't vibrate. Whether a layer could be grown, or would relax its strain, separate or take another structure, is untested.", "definitions": "The barrier for electrons is the second layer's conduction edge less the first's, and that for holes is the first's valence edge less the second's. Of the four methods, the last is the result, and the only one that the check against measurements speaks of. The substrate only sets the lattice in the plane. Strain is positive under tension, against a lattice that in an alloy is interpolated linearly between calculated ones.", "barriers_from_the_first_layer_into_the_second_eV": {"r²SCAN": {"electrons": -0.15, "holes": 0.058}, "HSE06": {"electrons": -0.06, "holes": 0.037}, "dielectric-dependent hybrid": {"electrons": -0.15, "holes": -0.154}, "that hybrid with spin–orbit coupling": {"electrons": -0.15, "holes": -0.155}}, "calculated_alignment": "straddling (type I)", "layers": [{"material": "β-Al₁.₂₅In₀.₅Ga₀.₂₅O₃", "is_an_ordered_model_of_an_alloy": true, "strains_along_the_cell_vectors_in_the_plane_percent": [-0.19, -1.14], "principal_strains_in_the_plane_percent": [-1.74, 0.06], "strain_along_the_growth_percent": 1.04, "mean_bonds_A": {"In–O": 2.131, "Al–O": 1.969, "Al–O in tetrahedra": 1.78, "Ga–O in tetrahedra": 1.821}, "electronic_permittivity_r2scan": 3.33, "share_of_exact_exchange": 0.301, "orbitals_of_the_edges_r2scan": {"valence": {"O 2p": 0.969, "Al 3p": 0.019}, "conduction": {"O 2s": 0.274, "O 2p": 0.116, "In 5s": 0.255, "In 5p": 0.022, "Al 3s": 0.175, "Al 3p": 0.01, "Ga 4s": 0.146}}, "gap_eV": {"r²SCAN": 3.302, "HSE06": 4.373, "dielectric-dependent hybrid": 5.613, "that hybrid with spin–orbit coupling": 5.615}, "structure_before_relaxing_A": {"symbols": ["O", "O", "O", "O", "O", "O", "O", "O", "O", "O", "O", "O", "In", "In", "Al", "Al", "Al", "Al", "Al", "Ga"], "cell": [[5.785, 0.0, 0.0], [-2.9179, 11.843862, 0.0], [0.0, 0.0, 3.067553]], "positions": [[0.154896, 1.954237, 0.0], [2.752158, 2.048988, 0.0], [0.039466, 5.874555, 0.0], [2.827633, 5.969306, 0.0], [0.114941, 9.794874, 0.0], [2.712203, 9.889625, 0.0], [4.286583, 0.047375, 1.533776], [1.573892, 3.872943, 1.533776], [4.171153, 3.967694, 1.533776], [-1.304054, 7.876168, 1.533776], [1.293208, 7.970919, 1.533776], [-1.419484, 11.796486, 1.533776], [2.976424, 4.026913, 0.0], [-0.109324, 7.816949, 0.0], [1.349626, 1.895018, 1.533776], [1.517474, 9.948844, 1.533776], [4.336464, 1.065948, 0.0], [-1.469364, 10.777914, 0.0], [-0.010414, 4.855983, 1.533776], [2.877514, 6.987878, 1.533776]]}, "structure_after_relaxing_A": {"symbols": ["O", "O", "O", "O", "O", "O", "O", "O", "O", "O", "O", "O", "In", "In", "Al", "Al", "Al", "Al", "Al", "Ga"], "cell": [[5.785, 0.0, 0.0], [-2.9179, 11.843862, 0.0], [0.0, 0.0, 3.083709]], "positions": [[0.149365, 1.73987, 0.0], [2.71035, 1.821409, 0.0], [0.073415, 5.673345, 0.0], [2.793862, 6.089504, 0.0], [0.153889, 10.025503, 0.0], [2.704741, 10.107291, 0.0], [4.304546, 0.120153, 1.541855], [1.412589, 3.669518, 1.541855], [4.306079, 3.905581, 1.541855], [-1.394428, 8.01716, 1.541855], [1.420587, 8.1993, 1.541855], [-1.44729, 11.73103, 1.541855], [2.925958, 3.957253, 0.0], [-0.034844, 7.849361, 0.0], [1.280389, 1.713695, 1.541855], [1.563097, 10.141791, 1.541855], [4.320171, 0.990952, 0.0], [-1.45946, 10.846491, -0.0], [0.015194, 4.758707, 1.541855], [2.872785, 7.080703, 1.541855]]}}, {"material": "β-Al₀.₂₅Ga₁.₇₅O₃", "is_an_ordered_model_of_an_alloy": true, "strains_along_the_cell_vectors_in_the_plane_percent": [0.0, 0.0], "principal_strains_in_the_plane_percent": [0.0, 0.0], "strain_along_the_growth_percent": -0.18, "mean_bonds_A": {"Al–O": 1.942, "Ga–O": 1.993, "Ga–O in tetrahedra": 1.843}, "electronic_permittivity_r2scan": 3.66, "share_of_exact_exchange": 0.273, "orbitals_of_the_edges_r2scan": {"valence": {"O 2p": 0.985, "Ga 4p": 0.005, "Ga 3d": 0.006}, "conduction": {"O 2s": 0.314, "O 2p": 0.026, "Al 3s": 0.039, "Ga 4s": 0.607, "Ga 4p": 0.013}}, "gap_eV": {"r²SCAN": 3.211, "HSE06": 4.351, "dielectric-dependent hybrid": 5.309, "that hybrid with spin–orbit coupling": 5.31}, "structure_before_relaxing_A": {"symbols": ["O", "O", "O", "O", "O", "O", "O", "O", "O", "O", "O", "O", "Al", "Ga", "Ga", "Ga", "Ga", "Ga", "Ga", "Ga"], "cell": [[5.785, 0.0, 0.0], [-2.9179, 11.843862, 0.0], [0.0, 0.0, 3.023]], "positions": [[0.154896, 1.954237, 0.0], [2.752158, 2.048988, 0.0], [0.039466, 5.874555, 0.0], [2.827633, 5.969306, 0.0], [0.114941, 9.794874, 0.0], [2.712203, 9.889625, 0.0], [4.286583, 0.047375, 1.5115], [1.573892, 3.872943, 1.5115], [4.171153, 3.967694, 1.5115], [-1.304054, 7.876168, 1.5115], [1.293208, 7.970919, 1.5115], [-1.419484, 11.796486, 1.5115], [2.976424, 4.026913, 0.0], [-0.109324, 7.816949, 0.0], [1.349626, 1.895018, 1.5115], [1.517474, 9.948844, 1.5115], [4.336464, 1.065948, 0.0], [-1.469364, 10.777914, 0.0], [-0.010414, 4.855983, 1.5115], [2.877514, 6.987878, 1.5115]]}, "structure_after_relaxing_A": {"symbols": ["O", "O", "O", "O", "O", "O", "O", "O", "O", "O", "O", "O", "Al", "Ga", "Ga", "Ga", "Ga", "Ga", "Ga", "Ga"], "cell": [[5.785, 0.0, 0.0], [-2.9179, 11.843862, 0.0], [0.0, 0.0, 3.017484]], "positions": [[0.157082, 1.990999, 0.0], [2.77587, 2.116999, 0.0], [0.026928, 5.853687, 0.0], [2.831387, 5.894978, 0.0], [0.114387, 9.785463, 0.0], [2.722528, 9.902598, 0.0], [4.29579, 0.057468, 1.508742], [1.608932, 3.893944, 1.508742], [4.114843, 3.992403, 1.508742], [-1.323788, 7.848258, 1.508742], [1.297678, 7.954128, 1.508742], [-1.413045, 11.827394, 1.508742], [2.962351, 4.040322, 0.0], [-0.109235, 7.778723, 0.0], [1.374997, 1.91109, 1.508742], [1.513877, 9.958215, 1.508742], [4.33982, 1.100389, 0.0], [-1.459147, 10.781283, 0.0], [-0.02691, 4.808947, 1.508742], [2.86665, 6.941329, 1.508742]]}}], "superlattice": {"thicknesses_A": {"β-Al₀.₂₅Ga₁.₇₅O₃": 10.6, "β-Al₁.₂₅In₀.₅Ga₀.₂₅O₃": 10.8}, "atoms_held": [2, 5, 9, 12, 16, 19, 22, 25, 29, 32, 36, 39, 44, 47, 50, 53, 58, 61, 64, 67, 71, 74, 78, 81, 85, 88, 93, 96, 100, 103, 107, 110, 113, 116, 121, 124, 127, 130, 135, 138], "structure_before_relaxing_A": {"symbols": ["O", "O", "O", "O", "O", "O", "O", "O", "O", "O", "O", "O", "O", "O", "O", "O", "O", "O", "O", "O", "O", "O", "O", "O", "O", "O", "O", "O", "O", "O", "O", "O", "O", "O", "O", "O", "O", "O", "O", "O", "O", "O", "Al", "Al", "Al", "Al", "Ga", "Ga", "Ga", "Ga", "Ga", "Ga", "Ga", "Ga", "Ga", "Ga", "Ga", "Ga", "Ga", "Ga", "Ga", "Ga", "Ga", "Ga", "Ga", "Ga", "Ga", "Ga", "Ga", "Ga", "O", "O", "O", "O", "O", "O", "O", "O", "O", "O", "O", "O", "O", "O", "O", "O", "O", "O", "O", "O", "O", "O", "O", "O", "O", "O", "O", "O", "O", "O", "O", "O", "O", "O", "O", "O", "O", "O", "O", "O", "O", "O", "In", "In", "In", "In", "In", "In", "In", "Al", "Al", "Al", "Al", "Al", "Al", "Al", "Al", "Al", "Al", "Al", "Al", "Al", "Al", "Al", "Al", "Al", "Al", "Ga", "Ga", "Ga"], "cell": [[5.785, 0.0, 0.0], [-2.9179, 11.843862, 0.0], [0.0, 0.0, 21.354176]], "positions": [[0.157082, 1.990999, 0.0], [0.157082, 1.990999, 3.017484], [0.157082, 1.990999, 6.034968], [0.157082, 1.990999, 9.052452], [2.77587, 2.116999, 3.017484], [2.77587, 2.116999, 6.034968], [2.77587, 2.116999, 9.052452], [0.026928, 5.853687, 0.0], [0.026928, 5.853687, 3.017484], [0.026928, 5.853687, 6.034968], [0.026928, 5.853687, 9.052452], [2.831387, 5.894978, 3.017484], [2.831387, 5.894978, 6.034968], [2.831387, 5.894978, 9.052452], [0.114387, 9.785463, 0.0], [0.114387, 9.785463, 3.017484], [0.114387, 9.785463, 6.034968], [0.114387, 9.785463, 9.052452], [2.722528, 9.902598, 3.017484], [2.722528, 9.902598, 6.034968], [2.722528, 9.902598, 9.052452], [4.29579, 0.057468, 1.508742], [4.29579, 0.057468, 4.526226], [4.29579, 0.057468, 7.54371], [1.608932, 3.893944, 1.508742], [1.608932, 3.893944, 4.526226], [1.608932, 3.893944, 7.54371], [1.608932, 3.893944, 10.561194], [4.114843, 3.992403, 1.508742], [4.114843, 3.992403, 4.526226], [4.114843, 3.992403, 7.54371], [-1.323788, 7.848258, 1.508742], [-1.323788, 7.848258, 4.526226], [-1.323788, 7.848258, 7.54371], [-1.323788, 7.848258, 10.561194], [1.297678, 7.954128, 1.508742], [1.297678, 7.954128, 4.526226], [1.297678, 7.954128, 7.54371], [-1.413045, 11.827394, 1.508742], [-1.413045, 11.827394, 4.526226], [-1.413045, 11.827394, 7.54371], [-1.413045, 11.827394, 10.561194], [2.962351, 4.040322, 0.0], [2.962351, 4.040322, 3.017484], [2.962351, 4.040322, 6.034968], [2.962351, 4.040322, 9.052452], [-0.109235, 7.778723, 3.017484], [-0.109235, 7.778723, 6.034968], [-0.109235, 7.778723, 9.052452], [1.374997, 1.91109, 1.508742], [1.374997, 1.91109, 4.526226], [1.374997, 1.91109, 7.54371], [1.513877, 9.958215, 1.508742], [1.513877, 9.958215, 4.526226], [1.513877, 9.958215, 7.54371], [1.513877, 9.958215, 10.561194], [4.33982, 1.100389, 0.0], [4.33982, 1.100389, 3.017484], [4.33982, 1.100389, 6.034968], [4.33982, 1.100389, 9.052452], [-1.459147, 10.781283, 3.017484], [-1.459147, 10.781283, 6.034968], [-1.459147, 10.781283, 9.052452], [-0.02691, 4.808947, 1.508742], [-0.02691, 4.808947, 4.526226], [-0.02691, 4.808947, 7.54371], [2.86665, 6.941329, 1.508742], [2.86665, 6.941329, 4.526226], [2.86665, 6.941329, 7.54371], [2.86665, 6.941329, 10.561194], [0.149365, 1.73987, 12.103048], [0.149365, 1.73987, 15.186757], [0.149365, 1.73987, 18.270466], [2.71035, 1.821409, 12.103048], [2.71035, 1.821409, 15.186757], [2.71035, 1.821409, 18.270466], [2.71035, 1.821409, -0.0], [0.073415, 5.673345, 12.103048], [0.073415, 5.673345, 15.186757], [0.073415, 5.673345, 18.270466], [2.793862, 6.089504, 12.103048], [2.793862, 6.089504, 15.186757], [2.793862, 6.089504, 18.270466], [2.793862, 6.089504, -0.0], [0.153889, 10.025503, 12.103048], [0.153889, 10.025503, 15.186757], [0.153889, 10.025503, 18.270466], [2.704741, 10.107291, 12.103048], [2.704741, 10.107291, 15.186757], [2.704741, 10.107291, 18.270466], [2.704741, 10.107291, -0.0], [4.304546, 0.120153, 10.561194], [4.304546, 0.120153, 13.644903], [4.304546, 0.120153, 16.728612], [4.304546, 0.120153, 19.812321], [1.412589, 3.669518, 13.644903], [1.412589, 3.669518, 16.728612], [1.412589, 3.669518, 19.812321], [4.306079, 3.905581, 10.561194], [4.306079, 3.905581, 13.644903], [4.306079, 3.905581, 16.728612], [4.306079, 3.905581, 19.812321], [-1.394428, 8.01716, 13.644903], [-1.394428, 8.01716, 16.728612], [-1.394428, 8.01716, 19.812321], [1.420587, 8.1993, 10.561194], [1.420587, 8.1993, 13.644903], [1.420587, 8.1993, 16.728612], [1.420587, 8.1993, 19.812321], [-1.44729, 11.73103, 13.644903], [-1.44729, 11.73103, 16.728612], [-1.44729, 11.73103, 19.812321], [2.925958, 3.957253, 12.103048], [2.925958, 3.957253, 15.186757], [2.925958, 3.957253, 18.270466], [-0.034844, 7.849361, 12.103048], [-0.034844, 7.849361, 15.186757], [-0.034844, 7.849361, 18.270466], [-0.034844, 7.849361, -0.0], [1.280389, 1.713695, 10.561194], [1.280389, 1.713695, 13.644903], [1.280389, 1.713695, 16.728612], [1.280389, 1.713695, 19.812321], [1.563097, 10.141791, 13.644903], [1.563097, 10.141791, 16.728612], [1.563097, 10.141791, 19.812321], [4.320171, 0.990952, 12.103048], [4.320171, 0.990952, 15.186757], [4.320171, 0.990952, 18.270466], [-1.45946, 10.846491, 12.103048], [-1.45946, 10.846491, 15.186757], [-1.45946, 10.846491, 18.270466], [-1.45946, 10.846491, -0.0], [0.015194, 4.758707, 10.561194], [0.015194, 4.758707, 13.644903], [0.015194, 4.758707, 16.728612], [0.015194, 4.758707, 19.812321], [2.872785, 7.080703, 13.644903], [2.872785, 7.080703, 16.728612], [2.872785, 7.080703, 19.812321]]}, "structure_after_relaxing_A": {"symbols": ["O", "O", "O", "O", "O", "O", "O", "O", "O", "O", "O", "O", "O", "O", "O", "O", "O", "O", "O", "O", "O", "O", "O", "O", "O", "O", "O", "O", "O", "O", "O", "O", "O", "O", "O", "O", "O", "O", "O", "O", "O", "O", "Al", "Al", "Al", "Al", "Ga", "Ga", "Ga", "Ga", "Ga", "Ga", "Ga", "Ga", "Ga", "Ga", "Ga", "Ga", "Ga", "Ga", "Ga", "Ga", "Ga", "Ga", "Ga", "Ga", "Ga", "Ga", "Ga", "Ga", "O", "O", "O", "O", "O", "O", "O", "O", "O", "O", "O", "O", "O", "O", "O", "O", "O", "O", "O", "O", "O", "O", "O", "O", "O", "O", "O", "O", "O", "O", "O", "O", "O", "O", "O", "O", "O", "O", "O", "O", "O", "O", "In", "In", "In", "In", "In", "In", "In", "Al", "Al", "Al", "Al", "Al", "Al", "Al", "Al", "Al", "Al", "Al", "Al", "Al", "Al", "Al", "Al", "Al", "Al", "Ga", "Ga", "Ga"], "cell": [[5.785, 0.0, 0.0], [-2.9179, 11.843862, 0.0], [0.0, 0.0, 21.354176]], "positions": [[0.195463, 1.880185, -0.099423], [0.170684, 1.975946, 2.991833], [0.157082, 1.990999, 6.034968], [0.209019, 1.880102, 9.127582], [2.769847, 2.100407, 3.012666], [2.77587, 2.116999, 6.034968], [2.756797, 2.078518, 9.098552], [0.050866, 5.72501, -0.090611], [0.024856, 5.842698, 2.988371], [0.026928, 5.853687, 6.034968], [0.055051, 5.853715, 9.122947], [2.802765, 5.857888, 3.040219], [2.831387, 5.894978, 6.034968], [2.807683, 5.86993, 9.043513], [0.128912, 9.980327, -0.077472], [0.12395, 9.801186, 3.011561], [0.114387, 9.785463, 6.034968], [0.126369, 9.826114, 9.044174], [2.718341, 9.960514, 3.006705], [2.722528, 9.902598, 6.034968], [2.717691, 9.969243, 9.077783], [4.296397, 0.10143, 1.485397], [4.29579, 0.057468, 4.526226], [4.299967, 0.082203, 7.557656], [1.601979, 3.852533, 1.491205], [1.608932, 3.893944, 4.526226], [1.600827, 3.881152, 7.545225], [1.488953, 3.783335, 10.463277], [4.097256, 3.971755, 1.528738], [4.114843, 3.992403, 4.526226], [4.124301, 3.990967, 7.516323], [-1.406584, 7.874288, 1.652581], [-1.323788, 7.848258, 4.526226], [-1.32208, 7.830428, 7.524852], [-1.3621, 7.923585, 10.412345], [1.357352, 8.009327, 1.583595], [1.297678, 7.954128, 4.526226], [1.306574, 7.960785, 7.537972], [-1.415928, 11.780924, 1.430059], [-1.413045, 11.827394, 4.526226], [-1.404048, 11.817351, 7.548133], [-1.424108, 11.804079, 10.645251], [2.936907, 3.981672, 0.04266], [2.9532, 4.008672, 3.035896], [2.962351, 4.040322, 6.034968], [2.951951, 3.993646, 8.989186], [-0.0978, 7.796696, 3.058306], [-0.109235, 7.778723, 6.034968], [-0.080802, 7.817758, 8.994626], [1.363532, 1.855866, 1.457705], [1.374997, 1.91109, 4.526226], [1.361758, 1.884188, 7.567134], [1.568552, 10.033425, 1.458208], [1.513877, 9.958215, 4.526226], [1.519491, 9.995925, 7.560019], [1.554772, 10.052742, 10.625906], [4.335015, 1.081167, -0.070833], [4.344073, 1.101218, 3.014943], [4.33982, 1.100389, 6.034968], [4.342264, 1.099284, 9.092655], [-1.443148, 10.798644, 2.991913], [-1.459147, 10.781283, 6.034968], [-1.446854, 10.814175, 9.094337], [-0.035353, 4.766816, 1.486866], [-0.02691, 4.808947, 4.526226], [-0.02578, 4.834725, 7.572374], [2.847565, 6.898143, 1.543953], [2.86665, 6.941329, 4.526226], [2.866367, 6.934012, 7.53936], [2.87195, 6.998487, 10.486858], [0.156283, 1.819679, 12.120927], [0.149365, 1.73987, 15.186757], [0.149305, 1.798224, 18.265686], [2.73081, 1.88099, 12.0951], [2.71035, 1.821409, 15.186757], [2.722456, 1.852079, 18.274866], [2.748212, 2.061716, -0.070635], [0.034469, 5.620875, 12.108372], [0.073415, 5.673345, 15.186757], [0.01235, 5.622144, 18.284412], [2.806568, 6.117371, 12.100323], [2.793862, 6.089504, 15.186757], [2.750353, 6.083144, 18.253574], [2.805899, 5.893551, -0.01393], [0.131314, 9.974189, 12.148461], [0.153889, 10.025503, 15.186757], [0.150821, 9.997905, 18.270014], [2.747346, 10.047983, 12.17949], [2.704741, 10.107291, 15.186757], [2.715396, 10.097745, 18.250475], [2.744477, 10.053058, -0.103624], [4.297925, 0.111813, 10.637953], [4.308106, 0.115959, 13.644236], [4.304546, 0.120153, 16.728612], [4.304279, 0.082704, 19.742829], [1.436656, 3.683445, 13.636172], [1.412589, 3.669518, 16.728612], [1.483523, 3.751985, 19.898829], [4.228553, 3.98768, 10.352742], [4.301626, 3.882641, 13.628702], [4.306079, 3.905581, 16.728612], [4.192616, 3.960013, 20.012587], [-1.384352, 7.999169, 13.629983], [-1.394428, 8.01716, 16.728612], [-1.445913, 7.959068, 19.815299], [1.349346, 8.04228, 10.473899], [1.394676, 8.181244, 13.628568], [1.420587, 8.1993, 16.728612], [1.401771, 8.145003, 19.824358], [-1.437968, 11.762035, 13.658367], [-1.44729, 11.73103, 16.728612], [-1.424652, 11.790232, 19.779373], [2.968307, 4.017569, 12.035655], [2.925958, 3.957253, 15.186757], [2.952826, 3.988233, 18.318704], [-0.075557, 7.783371, 12.045253], [-0.034844, 7.849361, 15.186757], [-0.052126, 7.802501, 18.290271], [-0.109617, 7.825026, 0.033924], [1.351128, 1.820238, 10.622592], [1.294075, 1.753112, 13.664932], [1.280389, 1.713695, 16.728612], [1.347468, 1.800282, 19.76568], [1.546448, 10.116598, 13.668919], [1.563097, 10.141791, 16.728612], [1.553743, 10.090066, 19.757628], [4.338386, 1.038246, 12.139501], [4.320171, 0.990952, 15.186757], [4.333391, 1.013356, 18.249021], [-1.447951, 10.848982, 12.146026], [-1.45946, 10.846491, 15.186757], [-1.451592, 10.840469, 18.264509], [-1.45266, 10.851241, -0.079253], [-0.000602, 4.776359, 10.530807], [0.015381, 4.73902, 13.654434], [0.015194, 4.758707, 16.728612], [-0.021597, 4.711477, 19.83259], [2.863935, 7.091951, 13.646402], [2.872785, 7.080703, 16.728612], [2.8339, 6.984153, 19.853229]]}}, "run_times": ["r²SCAN relaxation of a strained layer in the DFT code, 2 runs (20 atoms): 49 to 87 s each on 16 vCPUs (AMD EPYC, Intel Xeon).", "r²SCAN bands and permittivity of a strained layer in the DFT code, 2 runs (20 atoms): 68 to 200 s each on 16 vCPUs (AMD EPYC, Intel Xeon).", "r²SCAN, HSE06, dielectric-dependent hybrid and spin–orbit levels of a strained layer in the DFT code, 2 runs (20 atoms): 144 to 151 s each on 16 vCPUs (AMD EPYC).", "r²SCAN relaxation of the superlattice (140 atoms): 111 s on 16 vCPUs (AMD EPYC)."]}